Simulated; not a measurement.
{"formula": "K2CaCr2O8·2H2O", "space_group": "P-1", "property": "band gap", "method": {"name": "HSE06, without phonons or spin–orbit coupling, but for the values that name the coupling", "program": "dft", "known_error": "We have no test on chromates, and in our tests on 35 oxides of other early transition metals with wide gaps, HSE06 lay 1.0 eV above the measured edge of absorption on average."}, "notes": ["The chromate ion also absorbs light below this gap, by an excitation within the ion, so the gap is no edge of absorption.", "Coordinates of k are in the reciprocal axes of the conventional cell."], "values": {"band_gap_eV": 4.51, "gap_type": "indirect, but nearly direct", "valence_top_at": "zone-boundary point k = (0.5, −0.5, 0)", "conduction_bottom_at": "Γ", "least_direct_gap_eV": 4.52, "least_direct_gap_at": "Γ", "band_gap_with_spin_orbit_eV": 4.51}, "structure": {"cell": {"a": 5.95, "b": 6.484, "c": 7.652, "alpha": 109.68, "beta": 95.81, "gamma": 109.93}, "sites": [["K", "2i", 0.358, 0.707, 0.2406], ["Ca", "1a", 0, 0, 0], ["Cr", "2i", 0.3239, 0.6492, 0.7561], ["O", "2i", 0.0666, 0.9669, 0.2918], ["O", "2i", 0.1115, 0.6752, 0.8758], ["O", "2i", 0.2427, 0.3657, 0.6166], ["O", "2i", 0.358, 0.8091, 0.6312], ["O", "2i", 0.4134, 0.2646, 0.0888], ["H", "2i", 0.0537, 0.1516, 0.6739], ["H", "2i", 0.1336, 0.1193, 0.4043]], "relaxed_in": "r²SCAN", "starting_structure": "a calculated one from the Open Quantum Materials Database"}, "ground_state": {"method": "r²SCAN", "program": "dft", "energy_above_hull_meV_per_atom": 0, "band_gap_eV": 3.32, "magnetic_order": "none"}, "notes_on_the_results": {"notes": ["Spin–orbit coupling doesn't change the gap in r²SCAN on this structure, and so is taken not to change HSE06's."]}, "run_times": {"this_property": ["HSE06 single point with band energies (19 atoms, 24 k-points, bands at 6 k-points): 20 s on 16 vCPUs (Intel Xeon).", "r²SCAN+SOC single point with band energies (19 atoms, 48 k-points, with a search for the band edges over many further k-points): 32 s on 16 vCPUs (Intel Xeon).", "Together these used 14 vCPU-minutes.", "Of these, the runs added for a study of the band edges with spin–orbit coupling (methods run: r²SCAN+SOC) used 8.5 vCPU-minutes.", "A calculation may also rest on runs that weren't added for it."]}}